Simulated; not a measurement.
{"formula": "BaSrZnGa", "space_group": "R3m", "property": "magnetic ground state among collinear orders", "method": {"name": "r²SCAN+rVV10", "program": "dft", "known_error": "On metals with no moment on V to Ni or in an f shell in our tests, it told rightly whether a magnet has a net moment or is an antiferromagnet in 4 of 7, gave moments to 7 of 18 that have no magnetic order, and made weak magnets' moments several times too large. Its competing phases and elements may have used any of our builds. Put on one zero, their energies agreed within 0.13 meV per atom in nine of ten, but about one magnetic run in fifty ended in another state."}, "notes": ["The moments are spins alone, and a site's is that within a sphere whose radius is about 0.4 of its atom's shortest bond.", "r²SCAN+rVV10 can give a metal moments that are too large, or that the real one lacks, and can choose the wrong order."], "caution": "Some of these results are doubtful; see the notes after them.", "structure": {"cell": {"a": 4.483, "c": 24.904}, "sites": [["Ba", "3a", 0, 0, 0], ["Sr", "3a", 0, 0, 0.1739], ["Zn", "3a", 0, 0, 0.4257], ["Ga", "3a", 0, 0, 0.7581]], "relaxed_in": "r²SCAN+rVV10", "starting_structure": "a calculated one from the Alexandria database"}, "values": {"magnetic_order": "ferromagnetic", "kind_of_order_is_decided_in_this_method": false, "net_moment_μB_per_formula_unit": 0.83, "magnetisation_T": 0.067, "site_moments_μB": {"Ba": 0.09, "Sr": 0.04, "Ga": 0.04}, "spin_polarisation_at_fermi_level_percent": -31, "list_of_orders": [{"order": "parallel spins", "energy_meV_per_magnetic_atom": 0}, {"order": "no moments", "energy_meV_per_magnetic_atom": 26}]}, "ground_state": {"method": "r²SCAN+rVV10", "program": "dft", "energy_above_hull_meV_per_atom": 15}, "notes_on_the_results": {"notes": ["By their coarse meshes of k-points, the list's energies can be several meV off.", "The polarisation is averaged over about 0.1 eV, and is negative since it favours the minority spin.", "The magnetic order is undecided, since no order with opposed spins was tried. The values are for parallel spins.", "This is the lowest state found from two collinear starts. The list's distances and energies, per Ba or Sr atom, are from rougher runs with fewer k-points, on the structure relaxed from parallel spins. With the two compared states relaxed and with the full k-points, the best other state lies 19.4 meV per Ba or Sr atom higher. Most of the moment lies outside the spheres of the atoms that count as magnetic, so these energies aren't couplings between those atoms' spins."]}}